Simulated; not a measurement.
{"formula": "BaFe2O4", "space_group": "P6_322", "property": "dielectric response", "method": {"name": "r²SCAN+U (U = 2.5 eV on Fe) finite displacements for the vibrations and the Born charges, by forces and Berry phases, and HSE06 perturbation theory for the electronic permittivity, at 0 K, in its magnetic order", "program": "dft", "known_error": "In our tests of this method on magnetic insulators in which HSE06 gave a value, most of them with a U, the electronic permittivity was typically 5% from the measured one (12 crystals, whose mean errors reached 10%), and the static one typically 7% (15, many measured at room temperature, whose mean errors reached 21%)."}, "notes": ["Perturbation theory here doesn't take r²SCAN with spin, so the electronic permittivity is HSE06's, on the same structure.", "The indices and the reflectance, at normal incidence, hold well below the gap and above the vibrations, and the polarisability is by Clausius and Mossotti's relation. A single permittivity is a mean over directions, and the single index and the reflectance follow from the mean electronic permittivity. The principal indices are listed lowest first, and the birefringence is their spread.", "Tensors have x along a and y in the plane of a and b, and a Born tensor is that of the atom at its site's listed position, with a row for each direction of the field. An element's sites are numbered in the structure's order.", "The listed frequencies are harmonic, at Γ and transverse, with each degenerate set given once, and a negative one is imaginary. Stability away from Γ wasn't calculated.", "The remaining notes are on the crystal's structure and ground state.", "In our tests on oxides, the gap in r²SCAN with a U missed measured ones by 0.5 eV on average, and was about as often too wide as too narrow.", "r²SCAN+U can choose the wrong magnetic order, or give one to a crystal that really has none."], "caution": "The crystal's structure or ground state is in some doubt; see the notes after the results.", "structure": {"cell": {"a": 5.399, "c": 9.04}, "sites": [["Ba", "2b", 0, 0, 0.25], ["Fe", "4f", "1/3", "2/3", 0.0469], ["O", "2c", "1/3", "2/3", 0.25], ["O", "6g", 0.328, 0, 0]], "relaxed_in": "r²SCAN+U (U = 2.5 eV on Fe)", "starting_structure": "a calculated one from the Materials Project"}, "values": {"static_permittivity": null, "electronic_permittivity": 3.87, "ionic_permittivity": null, "refractive_index": 1.97, "principal_refractive_indices": [1.955, 1.955, 1.991], "birefringence": 0.036, "reflectance_below_the_gap": 0.106, "electronic_polarisability_Å3_per_formula_unit": 13.3, "static_permittivity_tensor": null, "electronic_permittivity_tensor": [[3.82, 0, 0], [0, 3.82, 0], [0, 0, 3.97]], "born_charges_e": [{"site": "Ba", "mean": 2.72, "tensor": [[2.52, 0, 0], [0, 2.52, 0], [0, 0, 3.13]]}, {"site": "Fe", "mean": 2.76, "tensor": [[2.88, 0.36, 0], [-0.36, 2.88, 0], [0, 0, 2.52]]}, {"site": "O1", "mean": -2.01, "tensor": [[-1.24, 0, 0], [0, -1.24, 0], [0, 0, -3.55]]}, {"site": "O2", "mean": -2.08, "tensor": [[-1.72, 0, 0], [0, -2.98, 0.56], [0, 0.86, -1.54]]}], "infrared_active_frequencies_cm-1": [-57, 90, 108, 238, 276, 283, 481, 643, 651, 812], "permittivity_that_each_adds": null, "other_optical_frequencies_cm-1": [42, 69, 113, 133, 168, 219, 242, 267, 326, 385, 434, 464, 486, 644, 714, 844], "highest_polar_longitudinal_frequency_cm-1": 852}, "ground_state": {"method": "r²SCAN+U", "program": "dft", "energy_above_hull_meV_per_atom": 31, "magnetic_order": "antiferromagnetic"}, "notes_on_the_results": {"notes": ["The static permittivity is too unsure to count as a result. A vibration at Γ is imaginary, at 57i cm⁻¹, so in r²SCAN+U the crystal would distort, unless zero-point motion or heat holds it. The ions' response holds only at a minimum. Moving the atoms along the vibration at 57i cm⁻¹ would lower the space group to C2, or further, depending on how its components are combined. From the electrons and the real vibrations alone, the static permittivity would be 8.68 in the plane of a and b and 14.2 along c, with a mean of 10.5. That leaves out a polar vibration that came out imaginary or at zero, so a real crystal's value may be far higher for a field along that vibration's dipole.", "The lowest optical vibration's kinetic energy is 90% O, and the highest one's 90% O.", "By site, the lowest vibration's kinetic energy is 55% O1 and 35% O2.", "For comparison, the crystal was relaxed again and calculated wholly in PBEsol, with a U of 3.5 eV on Fe. Its volume there is 2.6% smaller. Its gap on the k-mesh is then 3.03 eV. That gives a mean electronic permittivity of 4.87 and no firm static one, with the lowest vibration at 58i cm⁻¹. That relaxation, and any run in PBEsol with phonons or Berry phases, count in this record's times, but not in its values.", "The remaining notes are on the crystal's structure and ground state.", "The crystal lies 31 meV per atom above another structure of this formula, one from the Materials Project in space group Cmc2_1."]}, "run_times": {"this_property": ["r²SCAN+U finite-difference Γ-point phonons with their ground state (14 atoms, 75 k-points, spin-polarised): 84 s on 16 vCPUs (AMD EPYC).", "r²SCAN+U single point with Berry-phase polarisation (14 atoms, 75 k-points, spin-polarised): 11 s on 4 vCPUs (AMD EPYC).", "r²SCAN+U single point with Berry-phase polarisation, 7 runs (14 atoms, 75 k-points, spin-polarised): 8 to 16 s each on 16 vCPUs (AMD EPYC), summing to 83 s.", "HSE06 single point (14 atoms, 18 k-points, spin-polarised): 18 s on 16 vCPUs (AMD EPYC).", "HSE06 DFPT permittivity and Born charges with their ground state (14 atoms, 18 k-points, further k-points of its own for the field's response, spin-polarised): 2.1 min on 16 vCPUs (AMD EPYC).", "PBEsol+U single point, 2 runs (14 atoms, spin-polarised): 9 s (75 k-points) and 15 s (245 k-points) on 4 vCPUs (AMD EPYC).", "PBEsol+U relaxation (14 atoms, 75 k-points, spin-polarised, 6 steps): 12 s on 4 vCPUs (AMD EPYC).", "PBEsol+U single point with band energies, 3 runs (14 atoms, 245 k-points, spin-polarised): from 10 s (bands at 27 k-points) to 16 s (bands at 80 k-points) on 16 vCPUs (AMD EPYC), summing to 39 s.", "PBEsol+U DFPT Γ-point phonons, permittivity and Born charges with their ground state (14 atoms, 75 k-points, further k-points of its own for the field's response, spin-polarised): 51 s on 16 vCPUs (AMD EPYC).", "Together these used 1.8 vCPU-hours."]}}